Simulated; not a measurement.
{"formula": "MgCo3Ru3P4", "space_group": "P-6m2", "property": "magnetic moments under pressure", "method": {"name": "r²SCAN, from cells of slightly less and more volume with the shape and atoms relaxed, at 0 K", "program": "dft", "known_error": "In our tests of r²SCAN on three strongly magnetic metals, the net moment's fall with pressure was within 12% of the measured one in two of them, but three times too small in YFe₂, and in 29 crystals whose d ln m/d ln V was 1 or more, another meta-GGA found no magnetic order in half, and typically differed by a factor of two in the rest."}, "notes": ["The remaining notes are on the crystal's structure and ground state.", "r²SCAN puts the magnetic metals Cr, Fe and Co too low in energy beside many of their compounds, so one that has been made can seem unstable, most of all where that element is among its competing phases.", "r²SCAN can give a metal moments that are too large, or that the real one lacks, and can choose the wrong order."], "structure": {"cell": {"a": 6.953, "c": 3.264}, "sites": [["Mg", "1a", 0, 0, 0], ["Co", "3j", 0.5436, 0.4564, 0], ["Ru", "3k", 0.195, 0.805, 0.5], ["P", "1c", "1/3", "2/3", 0], ["P", "3k", 0.8095, 0.1905, 0.5]], "relaxed_in": "r²SCAN", "starting_structure": "a calculated one from the Open Quantum Materials Database"}, "values": {"log_moment_slope_with_log_volume": 5.56, "hydrostatic_bulk_modulus_GPa": 207}, "ground_state": {"method": "r²SCAN", "program": "dft", "energy_above_hull_meV_per_atom": 19, "magnetic_order": "antiferromagnetic"}, "notes_on_the_results": {"notes": ["With 2% less and more volume (steps of 0.02 in ln V), and the shape and atoms relaxed, in the same magnetic order, the pressure changes by +4.41 and −3.87 GPa, which is a bulk modulus of 207 GPa. Each 1% of volume changes a by 0.25% and c by 0.51%.", "The integral of the spin density's size, which is 0.21 μB per atom, changes by −8.86% when squeezed and by +13.36% when stretched, so d ln m/d ln V is 5.56."]}, "run_times": {"this_property": ["r²SCAN relaxation in a fixed cell, 7 runs (22 atoms, 392 k-points, spin-polarised): from 41 s (3 steps) to 3.0 min (4 steps) on 16 vCPUs, summing to 9.8 min."]}}